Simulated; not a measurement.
{"formula": "BeCdSi2As4", "space_group": "I-4", "property": "electric field gradients and quadrupole couplings", "method": {"name": "r²SCAN", "program": "dft", "known_error": "In our tests on 74 crystals, 83 quadrupole couplings of various elements lay typically 10% from the measured ones, and within 25% four times in five, though small ones can be far off."}, "notes": ["The gradients are for atoms at rest. Vzz is the tensor's principal value of largest size. A coupling is the size of eQVzz/h, for the isotope's tabulated quadrupole moment Q (Stone, IAEA, INDC(NDS)-0833, 2021). A site's number counts its element's sites in the structure's order.", "The remaining notes are on the crystal's structure and ground state.", "The gap in r²SCAN is typically 20 to 30% too narrow, by our tests."], "caution": "Some of these results are doubtful; see the notes after them.", "values": {"sites": {"Be": {"Vzz_1e21_V_per_m2": 0.124, "asymmetry": 0.0, "isotope": "9Be", "quadrupole_coupling_size_MHz": 0.158, "highest_NQR_line_MHz": 0.079}, "Cd": {"Vzz_1e21_V_per_m2": 0.46, "asymmetry": 0.0}, "Si1": {"Vzz_1e21_V_per_m2": 0.88, "asymmetry": 0.0}, "Si2": {"Vzz_1e21_V_per_m2": -0.61, "asymmetry": 0.0}, "As": {"Vzz_1e21_V_per_m2": -15.1, "asymmetry": 0.87, "Vzz_axis": "at 49° to its shortest bond (to Be)", "isotope": "75As", "quadrupole_coupling_size_MHz": 114, "highest_NQR_line_MHz": 63.5}}}, "structure": {"cell": {"a": 5.594, "c": 10.926}, "sites": [["Be", "2a", 0, 0, 0], ["Cd", "2c", 0, 0.5, 0.25], ["Si", "2b", 0, 0, 0.5], ["Si", "2d", 0, 0.5, 0.75], ["As", "8g", 0.2263, 0.262, 0.8851]], "relaxed_in": "r²SCAN", "starting_structure": "a calculated one from the Open Quantum Materials Database"}, "ground_state": {"method": "r²SCAN", "program": "dft", "energy_above_hull_meV_per_atom": 44, "magnetic_order": "none"}, "notes_on_the_results": {"notes": ["By Löwdin's projections, As's p orbital along the axis of Vzz holds 1.52 electrons, and the two across it 1.14 each on average. These counts move charge from anions to cations, so they compare only between sites with like neighbours, and to about 0.03 electron. In our tests such counts followed large changes of a gradient, but not always those of about 10%.", "Where the asymmetry is near 1, Vzz's sign and axis say little."]}, "run_times": {"this_property": ["r²SCAN single point with electric field gradients (8 atoms, 245 k-points): 7 s on 4 vCPUs (AMD EPYC).", "r²SCAN single point (8 atoms, 245 k-points): 9 s on 4 vCPUs (AMD EPYC).", "Together these used 64 vCPU-seconds."]}}